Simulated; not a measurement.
{"formula": "Zn2HfO4", "space_group": "C2/m", "property": "band gap", "method": {"name": "HSE06, without phonons or spin–orbit coupling, but for the values that name the coupling", "program": "dft"}, "notes": ["The change that spin–orbit coupling makes to the gap is from HSE06 made self-consistent with it."], "values": {"band_gap_eV": 4.56, "gap_type": "direct", "valence_top_at": "Γ", "conduction_bottom_at": "Γ", "least_direct_gap_eV": 4.56, "band_gap_with_spin_orbit_eV": 4.55, "least_direct_gap_with_spin_orbit_eV": 4.55}, "structure": {"cell": {"a": 11.036, "b": 3.248, "c": 5.208, "beta": 107.43}, "sites": [["Zn", "4i", 0.3345, 0, 0.4068], ["Hf", "2a", 0, 0, 0], ["O", "4i", 0.1448, 0, 0.3671], ["O", "4i", 0.4151, 0, 0.1344]], "relaxed_in": "r²SCAN", "starting_structure": "a calculated one from the Alexandria database"}, "ground_state": {"method": "r²SCAN", "program": "dft", "energy_above_hull_meV_per_atom": 68, "band_gap_eV": 3.32, "band_gap_with_spin_orbit_eV": 3.32, "magnetic_order": "none"}, "notes_on_the_results": {"on_the_method": {"known_error": "In our tests on crystals other than halides to which it gave 4 to 6 eV, HSE06 missed 14 measured band gaps by 0.4 eV on average, nearly always too narrow, and 28 edges of absorption by as much, either way."}}, "run_times": {"this_property": ["HSE06 single point with band energies (7 atoms, 72 k-points, bands at 2 k-points): 46 s on 16 vCPUs (Intel Xeon).", "HSE06 single point (7 atoms, 48 k-points): 9 s on 16 vCPUs (Intel Xeon).", "HSE06+SOC single point (7 atoms, 48 k-points): 17 s on 16 vCPUs (AMD EPYC).", "Together these used 19 vCPU-minutes."]}}